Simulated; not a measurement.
{"formula": "Fe2CrBr8", "space_group": "Cm", "property": "Bader charges", "method": {"name": "r²SCAN+U+rVV10 (U = 2.5 eV on Fe and 1 eV on Cr), with Bader's analysis of the density", "program": "our DFT code", "known_error": "In our tests on over 100 crystals, our DFT code's and VASP's mean charges of an element differed by 0.01 e in the median, and by about 0.3 e at most, in perchlorates, where our DFT code's match a calculation with all the electrons."}, "notes": ["Sites are numbered by element in the order of the structure's list, and are given only where an element's atoms differ by 0.05 e or more.", "A Bader charge is not an oxidation state: in a salt it's usually smaller, and in an alloy it also counts how the atoms share the space.", "Our own script averages the atoms' charges, and gives any maximum of the density on a bond between two like atoms of a non-metal or metalloid to those atoms.", "The remaining notes are on the crystal's structure and ground state.", "In our tests on five chlorides and bromides, the gap in r²SCAN with a U was up to 1.5 eV too narrow.", "r²SCAN+U+rVV10 can choose the wrong magnetic order, or give one to a crystal that really has none.", "With a U, an order of the d orbitals can distort a crystal far more than it really does."], "values": {"mean_charges_e": {"Fe": 1.3, "Cr": 1.47, "Br": -0.51}, "charges_of_unlike_sites_e": {"Fe1": 1.41, "Fe2": 1.19, "Br1": -0.55, "Br2": -0.6, "Br3": -0.43, "Br4": -0.49, "Br5": -0.47, "Br6": -0.53}, "mean_basin_volumes_Å3": {"Fe": 13.2, "Cr": 10.3, "Br": 35.6}}, "structure": {"cell": {"a": 13.525, "b": 7.598, "c": 6.271, "beta": 90.87}, "sites": [["Fe", "2a", 0, 0, 0], ["Fe", "2a", 0.3347, 0, 0.1891], ["Cr", "2a", 0.164, 0, 0.5899], ["Br", "2a", 0.3238, 0, 0.7984], ["Br", "2a", 0.5012, 0, 0.2956], ["Br", "2a", 0.8367, 0, 0.8998], ["Br", "2a", 0.9979, 0, 0.3806], ["Br", "4b", 0.0886, 0.2352, 0.8324], ["Br", "4b", 0.2329, 0.2344, 0.3599]], "relaxed_in": "r²SCAN+U+rVV10 (U = 2.5 eV on Fe and 1 eV on Cr)", "starting_structure": "a calculated one from the Alexandria database"}, "ground_state": {"method": "r²SCAN+U+rVV10", "program": "our DFT code", "energy_above_hull_meV_per_atom": 100, "magnetic_order": "antiferromagnetic"}, "notes_on_the_results": {"notes": ["The remaining notes are on the crystal's structure and ground state.", "The crystal's relaxation began in space group C2/m with 11 atoms in the primitive cell, and didn't keep that symmetry."]}, "run_times": {"this_property": ["Our DFT code, r²SCAN+U+rVV10 single point with Bader charges (22 atoms, 64 k-points, spin-polarised): 74 s on 16 vCPUs (Intel Xeon)."]}}